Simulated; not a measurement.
{"formula": "TaMnPd14", "space_group": "P4/mmm", "property": "electric field gradients and quadrupole couplings", "method": {"name": "r²SCAN", "program": "our DFT code", "known_error": "In our tests on 74 crystals, none a known magnet or with a U, 83 quadrupole couplings lay typically 10% from the measured ones, but small ones can be far off, and in four salts with nearly degenerate d orbitals Fe's Mössbauer splittings were mostly 1.6 to 3 times too large."}, "notes": ["The gradients are for atoms at rest. Vzz is the tensor's principal value of largest size. A coupling is the size of eQVzz/h, for the isotope's tabulated quadrupole moment Q (Stone, IAEA, INDC(NDS)-0833, 2021). A site's number counts its element's sites in the structure's order.", "Spin–orbit coupling is left out, which can move the gradients at and beside Ta. In our tests it moved some heavy elements' by next to nothing, and Bi's in Bi₂Se₃ by over half.", "The gradients are those of the magnetic state, whose order, uneven filling of the orbitals or slight distortion can give a site a gradient or an asymmetry that the structure's symmetry forbids. Where it makes a site's atoms differ, the largest is given. An NQR line leaves out the hyperfine field of that order, which would split it.", "The remaining notes are on the crystal's structure and ground state.", "r²SCAN can give a metal moments that are too large, or that the real one lacks, and can choose the wrong order."], "caution": "Some of these results are doubtful; see the notes after them.", "structure": {"cell": {"a": 5.558, "c": 7.771}, "sites": [["Ta", "1a", 0, 0, 0], ["Mn", "1c", 0.5, 0.5, 0], ["Pd", "1b", 0, 0, 0.5], ["Pd", "1d", 0.5, 0.5, 0.5], ["Pd", "2e", 0, 0.5, 0.5], ["Pd", "2f", 0, 0.5, 0], ["Pd", "8r", 0.248, 0.248, 0.2438]], "relaxed_in": "r²SCAN", "starting_structure": "a calculated one from the Alexandria database"}, "values": {"sites": {"Ta": {"Vzz_1e21_V_per_m2": -5.77, "asymmetry": 0.0, "isotope": "181Ta", "quadrupole_coupling_size_MHz": 442, "highest_NQR_line_MHz": 94.7}, "Mn": {"Vzz_1e21_V_per_m2": -0.16, "asymmetry": 0.0, "Vzz_axis": "along c", "isotope": "55Mn", "quadrupole_coupling_size_MHz": 1.3, "highest_NQR_line_MHz": 0.391}, "Pd1": {"Vzz_1e21_V_per_m2": -2.67, "asymmetry": 0.0, "isotope": "105Pd", "quadrupole_coupling_size_MHz": 42.7, "highest_NQR_line_MHz": 12.8}, "Pd2": {"Vzz_1e21_V_per_m2": -3.15, "asymmetry": 0.0, "isotope": "105Pd", "quadrupole_coupling_size_MHz": 50.3, "highest_NQR_line_MHz": 15.1}, "Pd3": {"Vzz_1e21_V_per_m2": 1.02, "asymmetry": 0.71, "isotope": "105Pd", "quadrupole_coupling_size_MHz": 16.2, "highest_NQR_line_MHz": 4.5}, "Pd4": {"Vzz_1e21_V_per_m2": 6.87, "asymmetry": 0.62, "isotope": "105Pd", "quadrupole_coupling_size_MHz": 110, "highest_NQR_line_MHz": 30.9}, "Pd5": {"Vzz_1e21_V_per_m2": 4.95, "asymmetry": 0.53, "isotope": "105Pd", "quadrupole_coupling_size_MHz": 79.0, "highest_NQR_line_MHz": 22.6}}}, "ground_state": {"method": "r²SCAN", "program": "our DFT code", "energy_above_hull_meV_per_atom": 27, "magnetic_order": "ferromagnetic", "kind_of_order_is_decided_in_this_method": false}, "notes_on_the_results": {"notes": ["By Löwdin's projections, Mn's d orbitals hold 5.41 electrons, and dxy + dx²−y² − (dxz + dyz)/2 − dz² is −0.01, with z along the axis of Vzz. These counts move charge from anions to cations, so they compare only between sites with like neighbours, and to about 0.03 electron. A positive imbalance makes Vzz more positive, but uneven p orbitals, which aren't counted, often outweigh it.", "The gradient at Pd1, Pd2, Pd3, Pd4 and Pd5 is what is left of large parts that cancel. In our repeats of gradients over 0.3 × 10²¹ V/m² that passed our other checks, our DFT code's and VASP's sizes differed by over a quarter at 3 of 36 sites of Pd and 12 of 55 of Pt.", "At Ta, Pd1, Pd2, Pd3, Pd4 and Pd5, a coarser mesh of k-points may change the gradient by up to a quarter, or by 0.04 × 10²¹ V/m² where it is small.", "The remaining notes are on the crystal's structure and ground state.", "The magnetic order is undecided, since the lowest states are too close to rank with confidence."]}, "run_times": {"this_property": ["Our DFT code, r²SCAN single point with electric field gradients, 2 runs (16 atoms, spin-polarised): 46 s (392 k-points) and 2.7 min (768 k-points) on 16 vCPUs (Intel Xeon).", "Our DFT code, r²SCAN single point (16 atoms, 864 k-points, spin-polarised): 2.5 min on 16 vCPUs (Intel Xeon).", "Together these used 96 vCPU-minutes."]}}